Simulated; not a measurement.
{"formula": "Co3Ni2", "space_group": "R-3m", "property": "orbital make-up of the electronic states", "method": {"name": "r²SCAN, with Löwdin's projections of the states", "program": "our DFT code", "known_error": "In our tests on 61 crystals, our DFT code and VASP agreed within 0.05 eV on a centre and 1 point on a share nine times in ten, but another choice of orbitals often changes a share by 10 to 60% of itself, and typically moves a centre by 0.1 eV, or by 0.3 for an early metal's d and 0.7 for a metal's p."}, "notes": ["Our DFT code projects the states on free atoms' orbitals, made orthogonal by Löwdin's method, and our own script averages over energy, so counts and shares are approximate.", "A shell's centre is the mean energy of the middle 80% of its filled states, over all its element's atoms, and its marks are the means around their 10% and 90% points. Its count includes its share of the bonds, so a formally empty shell has one too.", "Energies are from the Fermi level, and states are counted down to −12 eV. A shell may have gaps between its marks, so its centre is a mean and needn't be a level. Weight in a distant band can pull a mark far out, and the centre too.", "Densities of states are of both spins, and are converged to about 5%, except beside narrow peaks and in dips. Those at the Fermi level are averaged over about 0.1 eV, so beside a steep edge they take in its tail.", "The rest of the states lies in shells that aren't named, such as most elements' outer s, or in no orbital, as between the atoms. Most metals' empty p shells aren't projected on, so their neighbours' counts and shares take in part of that weight.", "The remaining notes are on the crystal's structure and ground state.", "r²SCAN puts the magnetic metals Cr, Fe and Co too low in energy beside many of their compounds, so one that has been made can seem unstable, most of all where that element is among its competing phases.", "r²SCAN can give a metal moments that are too large, or that the real one lacks, and can choose the wrong order."], "values": {"filled_shells": {"Co 3d": {"electrons_per_atom": 7.7, "centre_eV": -2.97, "lower_mark_eV": -5.1, "upper_mark_eV": -1.0}, "Ni 3d": {"electrons_per_atom": 8.8, "centre_eV": -2.41, "lower_mark_eV": -4.4, "upper_mark_eV": -0.8}}, "states_at_the_fermi_level_per_eV_per_atom": 0.89, "mean_states_per_eV_per_atom_in_ranges_from_the_fermi_level": {"−1.5 to 0 eV": 1.29, "−0.3 to 0 eV": 0.77, "0 to 0.3 eV": 1.07, "0 to 1.5 eV": 1.01}, "shares_at_the_fermi_level_percent": {"Co 3d": 50, "Ni 3d": 40, "the rest": 11}, "states_at_the_fermi_level_per_eV_per_atom_of_its_element": {"Co 3d": 0.74, "Ni 3d": 0.88}}, "structure": {"cell": {"a": 2.465, "c": 30.355}, "sites": [["Co", "3a", 0, 0, 0], ["Co", "6c", 0, 0, 0.4], ["Ni", "6c", 0, 0, 0.2001]], "relaxed_in": "r²SCAN", "starting_structure": "a calculated one from the Alexandria database"}, "ground_state": {"method": "r²SCAN", "program": "our DFT code", "energy_above_hull_meV_per_atom": 31, "magnetic_order": "ferromagnetic"}, "notes_on_the_results": {"notes": ["Within 1.5 eV of the Fermi level the density of states, per eV and atom and averaged over about 0.1 eV, is highest (2.26) at −1.45 eV. Within 1.5 eV of the Fermi level it is lowest (0.48) at the upper end of that range.", "The remaining notes are on the crystal's structure and ground state.", "Another structure of this formula, one built by analogy with a form of Fe₃Ni₂, in space group P4/mmm, lies 11 meV per atom below the crystal."]}, "run_times": {"this_property": ["Our DFT code, r²SCAN single point with density of states (5 atoms, 16×16×16 k-mesh, 31×31×31 k-mesh for the density of states, spin-polarised): 80 s on 16 vCPUs (AMD EPYC)."]}}